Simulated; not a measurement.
{"formula": "Cd5MnBr12", "space_group": "C2/m", "property": "Bader charges", "method": {"name": "r²SCAN+U+rVV10 (U = 1.7 eV on Mn), with Bader's analysis of the density", "program": "our DFT code", "known_error": "In our tests on over 100 crystals, our DFT code's and VASP's mean charges of an element differed by 0.01 e in the median, and by about 0.3 e at most, in perchlorates, where our DFT code's match a calculation with all the electrons."}, "notes": ["A Bader charge is not an oxidation state: in a salt it's usually smaller, and in an alloy it also counts how the atoms share the space.", "Our own script averages the atoms' charges, and gives any maximum of the density on a bond between two like atoms of a non-metal or metalloid to those atoms.", "The remaining notes are on the crystal's structure and ground state.", "In our tests on five chlorides and bromides, the gap in r²SCAN with a U was up to 1.5 eV too narrow.", "r²SCAN+U+rVV10 can choose the wrong magnetic order, or give one to a crystal that really has none."], "caution": "The crystal's structure or ground state is in some doubt; see the notes after the results.", "structure": {"cell": {"a": 6.861, "b": 11.884, "c": 12.763, "beta": 79.69}, "sites": [["Cd", "2a", 0, 0, 0], ["Cd", "4g", 0, 0.3333, 0], ["Cd", "4h", 0, 0.1667, 0.5], ["Mn", "2d", 0, 0.5, 0.5], ["Br", "4i", 0.1341, 0, 0.6227], ["Br", "4i", 0.2913, 0, 0.1255], ["Br", "8j", 0.1216, 0.3375, 0.6227], ["Br", "8j", 0.2084, 0.1668, 0.8745]], "relaxed_in": "r²SCAN+U+rVV10 (U = 1.7 eV on Mn)", "starting_structure": "a calculated one from the Alexandria database"}, "values": {"mean_charges_e": {"Cd": 1.08, "Mn": 1.36, "Br": -0.56}, "mean_basin_volumes_Å3": {"Cd": 16.8, "Mn": 12.3, "Br": 34.5}}, "ground_state": {"method": "r²SCAN+U+rVV10", "program": "our DFT code", "energy_above_hull_meV_per_atom": 1, "magnetic_order": "antiferromagnetic", "kind_of_order_is_decided_in_this_method": false}, "notes_on_the_results": {"notes": ["The remaining notes are on the crystal's structure and ground state.", "The magnetic order is undecided, since the lowest states are too close to rank with confidence."]}, "run_times": {"this_property": ["Our DFT code, r²SCAN+U+rVV10 single point with Bader charges (36 atoms, 48 k-points, spin-polarised): 2.0 min on 16 vCPUs (Intel Xeon)."]}}